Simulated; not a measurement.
{"formula": "GaSe", "space_group": "R3m", "property": "point defect", "of": {"defect": "F on Se's site", "site": ["Se", "3a", 0, 0, 0.2853]}, "method": {"name": "r²SCAN+rVV10 supercell at one k-point, searched from several starting structures in PBEsol, corrected for its size, and set against HSE06's band edges, with the energies of the states that are stable or nearly so from a larger supercell of 128 atoms", "program": "VASP 6.6.1, with our DFT code for the band edges and the permittivity, and pydefect 0.10.1 for the correction", "known_error": "Twenty donors' levels were 0.15 eV from measured ones on average, but the seven deeper than 0.1 eV were 0.4 off and the worst 1.4; formation energies were 0.5 eV off for Schottky and Frenkel pairs, nearly all in halides, and a like calculation of neutral oxygen vacancies was 0.8 eV off; those tests had no larger supercell."}, "notes": ["F₂ is taken as no richer than at 1000 K and 1 bar, and all else is at 0 K.", "The remaining notes are on the crystal's structure and ground state.", "The gap in r²SCAN+rVV10 is typically 20 to 30% too narrow, by our tests."], "caution": "Some of these results are doubtful; see the notes after them.", "values": {"host_band_gap_eV": 1.84, "stable_charges": [1, 0, -1], "transition_levels": [{"charges": "+1/0", "above_valence_band_eV": 0.74, "below_conduction_band_eV": 1.1}, {"charges": "0/-1", "above_valence_band_eV": 0.81, "below_conduction_band_eV": 1.03}], "formation_energy_with_fermi_level_at_valence_band_top_eV": {"+1": 1.03, "0": 1.77, "-1": 2.57, "-2": 4.82, "-3": 6.43}, "formation_energy_with_fermi_level_in_mid_gap_eV": 1.65, "growth_for_these_energies": {"favours_the_defect": "most", "chemical_potentials_from_elements_at_0_K_eV": {"F": -3.93, "Se": -1.35}, "in_equilibrium_with": ["elemental Ga", "solid GaF₃ from the Materials Project"]}, "unpaired_electrons": {"+1": 0, "0": 1, "-1": 0}, "capture_of_a_carrier": {"charge_before": 0, "captures": "electron", "zero_phonon_line_eV": 1.03, "relaxation_energy_eV": 0.83, "mean_phonon_energy_meV": 13, "huang_rhys_factor": 64.1, "classical_barrier_to_nonradiative_capture_eV": 0.01, "emission_peak_if_radiative_eV": null, "emission_width_at_300_K_eV": null}}, "structure": {"cell": {"a": 3.755, "c": 24.09}, "sites": [["Ga", "3a", 0, 0, 0], ["Ga", "3a", 0, 0, 0.1009], ["Se", "3a", 0, 0, 0.2853], ["Se", "3a", 0, 0, 0.4823]], "relaxed_in": "r²SCAN+rVV10", "starting_structure": "a calculated one from the Materials Project"}, "ground_state": {"method": "r²SCAN+rVV10", "program": "our DFT code", "energy_above_hull_meV_per_atom": 0, "magnetic_order": "none"}, "notes_on_the_results": {"notes": ["Charges from +1 to −3 were calculated, in a supercell of 48 atoms whose images lie 11.2 Å apart. There, at one mean-value k-point, away from Γ, VASP relaxed 30 defect structures with PBEsol, and then, with r²SCAN+rVV10, the best at each charge that the defect held. A relaxation stops, often at its first step in the second functional, once it is predicted to gain under 4 meV more in the first or 8 meV in the second, and that gain is counted. One that runs out of steps may have up to 50 meV left. The size correction (after Kumagai and Oba) uses a static permittivity of 6.1 to 10.4 by axis. Each of two sites of Se had its own search through the charges. The numbers here are for the site Se1, on which the defect costs least in r²SCAN+rVV10, to within 0.05 eV, at a charge of −1.", "Aligned by the mean electrostatic potential, HSE06's valence-band top lies 0.18 eV below r²SCAN+rVV10's, and its conduction-band bottom 0.26 eV above r²SCAN+rVV10's, whose gap is 1.40 eV with the supercell's settings. Unless it is said below, a deep level stays put while those edges move, so its depth changes by that edge's shift.", "With r²SCAN+rVV10, VASP also relaxed the states that are stable or nearly so in a larger supercell, of 128 atoms whose images lie 15.0 Å apart, and corrected them likewise. That changed their energies by +0.04 eV at +1, −0.01 eV at 0, 0.00 eV at −1, +0.08 eV at −2 and +0.39 eV at −3. The results include those changes, while the structures, the relaxation that follows a capture and any other state's energy are the first cell's. Counting from the valence-band top, the first cell alone gave (+1/0) at 0.79 eV; (0/−1) at 0.80 eV; (−1/−3) at 1.73 eV.", "At a charge of +1, it has 3 Ga at 2.16 to 2.24 Å, where Se had 3 Ga at 2.46 Å, and lies 0.8 Å off the site. At a charge of 0, with one unpaired electron and 41% of the atoms' spin on one Ga, it has 2 Ga at 2.00 Å, where Se had 3 Ga at 2.46 Å, and lies 0.8 Å off the site. At a charge of −1, it has 2 Ga at 1.92 to 2.11 Å, where Se had 3 Ga at 2.46 Å, and lies 1.0 Å off the site.", "At a charge of −3 it or the atoms near it can rearrange, but the best such structure that was found misses being stable by 0.18 eV where it comes nearest: it has 1 Ga at 1.84 Å, where Se had 3 Ga at 2.46 Å, and lies 1.4 Å off the site, and one Ga atom has moved 1.6 Å towards the defect's site.", "At a charge of 0 the defect can capture an electron from the conduction-band bottom, which frees 1.03 eV. The atoms then move, by 9.0 amu^½ Å in mass-weighted distance, and give 0.83 eV to phonons, so the emission peaks at 0.20 eV. Of that relaxation, 0.04 eV is the correction for the cell's size, mostly for the ions' polarisation beyond it. The motion and its forces are only those within the cell. By the forces that set off that motion, the phonons' mean energy is 13 meV, and so the Huang–Rhys factor is 64. That makes the band 0.24 eV wide at half its height in the cold, and 0.49 eV at 300 K. The two states' parabolas cross 0.01 eV up, which is the classical barrier to capture without light. Any error in HSE06's gap passes into these energies. Stiff modes rule the phonons' mean energy, so the Huang–Rhys factor is a lower bound. By these energies so much of what the capture frees goes to phonons that it would hardly give light, so its peak and width are only for information. In our tests in GaN, this method's emission peaks were 0.15 to 0.9 eV too low.", "The levels on the other site are only for information, and are from r²SCAN+rVV10's energies in the first supercell, counted from HSE06's valence-band top. On Se2 it costs 0.05 eV less in mid-gap, and has (+1/−1) at 0.77 eV.", "The size correction reaches 2.0 eV in the first supercell, so the energy at a charge of −3 is less sure. The charge 0 is stable by only 0.04 eV, which is within this method's error, so it may not be stable at all. Only the nearest neighbours are listed, so longer bonds may be left out. An element's sites are numbered in the order in which the structure lists them."]}, "run_times": {"this_property": ["Our DFT code, r²SCAN single point, 2 runs (4 atoms): 5 s (100 k-points) and 12 s (400 k-points) on 4 vCPUs.", "Our DFT code, r²SCAN single point with band energies, 4 runs (4 atoms): from 7 s (100 k-points, bands at 25 k-points) to 11 s (100 k-points, bands at 80 k-points) on 4 vCPUs, summing to 36 s.", "Our DFT code, HSE06 single point with band energies (4 atoms, 196 k-points, bands at 2 k-points): 23 s on 16 vCPUs (AMD EPYC).", "Our DFT code, r²SCAN DFPT Γ-point phonons, permittivity and Born charges with their ground state (4 atoms, 256 k-points, 864-point k-mesh for the density and further k-points of its own for the field's response): 31 s on 16 vCPUs (AMD EPYC).", "pydefect, finite-size charge corrections, 38 runs: 2 to 3 s each on 4 vCPUs, summing to 84 s.", "Its runs, timed or not, include those on the perfect crystal, and any on an element, but not those behind its hull of competing phases."]}}